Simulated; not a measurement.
{"formula": "La4Sb2PS", "space_group": "P2/m", "property": "orbital make-up of the electronic states", "method": {"name": "r²SCAN+rVV10, with Löwdin's projections of the states", "program": "our DFT code", "known_error": "In our tests on 61 crystals, our DFT code and VASP agreed within 0.05 eV on a centre and 1 point on a share nine times in ten, but another choice of orbitals often changes a share by 10 to 60% of itself, and typically moves a centre by 0.1 eV, or by 0.3 for an early metal's d and 0.7 for a metal's p."}, "notes": ["Our DFT code projects the states on free atoms' orbitals, made orthogonal by Löwdin's method, and our own script averages over energy, so counts and shares are approximate.", "A shell's centre is the mean energy of the middle 80% of its filled states, over all its element's atoms, and its marks are the means around their 10% and 90% points. Its count includes its share of the bonds, so a formally empty shell has one too.", "Energies are from the Fermi level, and states are counted down to −12 eV, or −17 for La 5d, Sb 5s, Sb 5p, P 3p and S 3p. A shell may have gaps between its marks, so its centre is a mean and needn't be a level. Weight in a distant band can pull a mark far out, and the centre too.", "Densities of states are of both spins, and are converged to about 5%, except beside narrow peaks and in dips. Those at the Fermi level are averaged over about 0.1 eV, so beside a steep edge they take in its tail.", "The rest of the states lies in shells that aren't named, such as most elements' outer s, or in no orbital, as between the atoms. Most metals' empty p shells aren't projected on, so their neighbours' counts and shares take in part of that weight.", "The d shell of La is wide enough to take in part of the neighbours' states, so its weight in the filled states and at the Fermi level can be too high.", "The f shell of La is empty in the free atom, so its count is mixed in from other states, and its weight in the filled states and at the Fermi level depends much on the projection.", "These states are calculated without spin–orbit coupling, which would split Sb 5p."], "structure": {"cell": {"a": 7.634, "b": 4.413, "c": 7.663, "beta": 109.33}, "sites": [["La", "2m", 0.241, 0, 0.7304], ["La", "2n", 0.2529, 0.5, 0.2679], ["Sb", "1a", 0, 0, 0], ["Sb", "1e", 0.5, 0.5, 0], ["P", "1f", 0, 0.5, 0.5], ["S", "1g", 0.5, 0, 0.5]], "relaxed_in": "r²SCAN+rVV10", "starting_structure": "a calculated one from the Alexandria database"}, "values": {"filled_shells": {"La 5d": {"electrons_per_atom": 2.0, "centre_eV": null, "lower_mark_eV": null, "upper_mark_eV": -0.9}, "La 4f": {"electrons_per_atom": 0.2, "centre_eV": -1.97, "lower_mark_eV": -4.9, "upper_mark_eV": -0.5}, "Sb 5s": {"electrons_per_atom": 1.5, "centre_eV": -8.92, "lower_mark_eV": -9.1, "upper_mark_eV": -8.6}, "Sb 5p": {"electrons_per_atom": 3.7, "centre_eV": -2.08, "lower_mark_eV": -3.1, "upper_mark_eV": -1.3}, "P 3p": {"electrons_per_atom": 3.8, "centre_eV": -2.55, "lower_mark_eV": -3.2, "upper_mark_eV": -1.6}, "S 3p": {"electrons_per_atom": 4.6, "centre_eV": -4.32, "lower_mark_eV": -4.6, "upper_mark_eV": -3.4}}, "states_at_the_fermi_level_per_eV_per_atom": 0.3, "mean_states_per_eV_per_atom_in_ranges_from_the_fermi_level": {"−1.5 to 0 eV": 0.28, "−0.3 to 0 eV": 0.24, "0 to 0.3 eV": 0.42, "0 to 1.5 eV": 0.69}, "shares_at_the_fermi_level_percent": {"La 5d": 72, "La 4f": 11, "Sb 5p": 8, "P 3p": 3, "S 3p": 2, "the rest": 4}, "states_at_the_fermi_level_per_eV_per_atom_of_its_element": {"La 5d": 0.43, "La 4f": 0.066, "Sb 5s": 0.001, "Sb 5p": 0.094, "P 3p": 0.066, "S 3p": 0.038}}, "ground_state": {"method": "r²SCAN+rVV10", "program": "our DFT code", "energy_above_hull_meV_per_atom": 44, "magnetic_order": "none"}, "notes_on_the_results": {"notes": ["Part of La 5d lies far down, among the s bands, which pull its lower mark down to −7.8 eV, and can pull its centre too, which comes out at −2.84 eV, so neither is given as a value.", "Within 1.5 eV of the Fermi level the density of states, per eV and atom and averaged over about 0.1 eV, is highest (1.39) at the upper end of that range. Within 1.5 eV of the Fermi level it is lowest (0.055) at −0.75 eV."]}, "run_times": {"this_property": ["Our DFT code, r²SCAN+rVV10 single point with density of states (8 atoms, 200 k-points, 1,215-point k-mesh for the density of states): 38 s on 16 vCPUs (AMD EPYC)."]}}